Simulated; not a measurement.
{"title": "A matched pair for the selective deposition of Ru: Ru(acac)₃, with no inhibitor, on TaN(100) and on Si₃N₄", "precursor": "Ru(acac)₃ [tris(acetylacetonato)ruthenium]", "co-reactant": "H₂ [hydrogen]", "series": ["Selective deposition: Ru(acac)₃ [tris(acetylacetonato)ruthenium], with no inhibitor, on two surfaces. The first is each member in turn, and the second is amorphous Si₃N₄ with 4.3 NH₂ and 4.3 NH per nm²"], "method": "Plane-wave PAW DFT, on periodic slabs. Learned potentials quenched any glass and proposed the poses and paths, and r²SCAN+rVV10 refined the lowest, so it gives the structures, bond lengths and charges. The other functionals' energies are single points on those structures, with hybrids only where the slab has a gap. A lower pose or path may exist, and only a few sorts of first reaction were searched.", "known_errors": "Such calculations failed our test of whether they predict a measured selectivity. A kinetic rule, which we fixed beforehand, turned their energies into a call of growth on one surface, on the other, or with no selectivity. It was right for 22 of 50 published cases (44%), where always saying “no selectivity” is right for 25. Of the 25 selective cases it got 6 and had 3 backwards, and it called 9 of the other 25 selective. Where all the functionals agreed it was right for 19 of 38. On 24 further cases it got 11, as does that same guess. This tests the slabs, the energies and that rule together, and says nothing of any one energy's accuracy. The simpler comparisons of rates that are given here weren't tested themselves, and neither they nor the methods' agreement should be read as a forecast of whether or where a film grows. Each surface is one small, ideal patch, which is taken to stay as it is. A rate is that of the most reactive site that was found, however scarce, so a face with few such sites can seem as reactive as one with many. Steps, grain boundaries, dirt, later reactions, the precursor's decomposition in the gas and the growth of nuclei are left out, so a ratio of first steps' rates isn't a film's selectivity. This method's transition states missed our check against measurements: r²SCAN+rVV10 put 18 of 19, mostly of small molecules on silicon and metals, lower against the gas than experiments do, and was off by 0.38 eV on average (76% of their mean size, or 3.7 decades in a rate at 250 °C), and rev-vdW-DF2 by 0.30 eV (59%). A second check judged r²SCAN+rVV10's mean errors by pass marks that we fixed beforehand. Its measurements are mostly of small molecules, and its desorptions mostly of weakly bound ones, near 200 K. The 55 free-energy barriers to desorption from metals were 22% off, mostly too high, which passes, but is no better than guessing one value for all (rev-vdW-DF2 was 30% off, mostly too low, and misses). Without Au and Ag r²SCAN+rVV10's error is 32%, which would miss. The 31 on bare oxides and graphite were 18% off, which passes (rev-vdW-DF2 was 29% off, and misses). The 20 prefactors of desorption were 1.5 decades off, mostly too high, which only just passes, but is no better than guessing one value for all. The 16 free-energy barriers to a first reaction on metals were 26% off, mostly too low, which misses (rev-vdW-DF2 was 26% off, mostly too low, and misses). The 14 free-energy barriers to a layer's decomposition on metals were 51% off, mostly too high, which misses, and is no better than guessing one value for all (rev-vdW-DF2 was 50% off, and misses). The worst was four times too high, in a perfect layer that left its fragments no free site, and 3 more layers gave no value. The 10 chances that a precursor reacts at a collision were 4.2 decades off, too high in 8, which misses, and is no better than guessing one value for all (rev-vdW-DF2 was 4.0 decades off, too high in 8, and misses). About half of those references are our estimates from the dose that saturates a face, whereas the calculation is for its best site. The 12 chances that H₂ or CH₄ reacts at a collision with a metal were 1.6 decades off, too high in 12, which passes (rev-vdW-DF2 was 1.0 decades off, too high in 10, and passes). The 43 full layers' densities were 27% off, which misses. On metals the outcome was right for 42 of 43 molecules that react on heating, and 18 of 27 that leave whole, which misses. Another 5 of its slowest cases hadn't ended. No rate was checked for a precursor of Mo, Ru or Hf, on a native oxide, or for any precursor on a layer. The TaN(100) slab isn't in its lowest form. The values here count from the slab as it was prepared, unless they say otherwise. We didn't test whether a state has taken a lower form. Our TaN(100) has only three planes, which may be too few. The Si₃N₄ slab isn't in its lowest form. The values here count from the slab as it was prepared, unless they say otherwise.", "definitions": "Energies are electronic ones, in eV, with no zero-point term. A binding energy, a top and a reaction energy count from the surface and the molecule apart, and are negative where they lie lower. A reaction's top is its highest saddle, or what stands in for one, and its products may lie higher still. Its barrier is that top above the whole molecule's bound state, as it's given. No barrier was searched between that state and the gas or a path's start, so the desorption barrier is taken as the binding's size. A reaction's values are those of the site where its path was followed, and its product may lie lower at another. A table of the fastest reaction's rates takes each method's own fastest at each temperature. A star marks what is bound to the surface, and ·H a molecule or ligand that has taken up a hydrogen.", "rates": {"about": "Rates are by transition-state theory, from each named method's energies on r²SCAN+rVV10's structures, with a value for each temperature. The spread is the range of the methods' logarithms. rev-vdW-DF2 and optB88-vdW are close kin, so their agreement shows little. Gases are ideal, with their translation, rigid rotation, symmetry number and spin. Calculated vibrations are r²SCAN+rVV10's harmonic ones, of the whole molecule and of the surface's light atoms that it engages. A small imaginary one counts as real, and any under 50 cm⁻¹ is raised to that. Estimated vibrations come from a rule of ours, which turns a gas's rigid motions into soft vibrations and is fitted to calculated ones, so their prefactors are only typical ones. On 919 calculated states, most of them outside that fit, it misses the free energy's thermal part by 12% on average (about 13-fold in a rate at 280 °C), and by far more with bulky ligands, so it's shifted to match a like calculated state where there is one. Every site is taken to cover 0.2 nm², to match the calculated one, to ignore its neighbours and to trap each molecule that strikes it while it's empty. Desorption follows from that by detailed balance. “At once” marks a constant over kT/h, about 10¹³ s⁻¹, where this theory fails and no spread is given. A reaction's rate is how fast an unreacted site is converted for good, if that were its only reaction. A product can fall back until its by-product leaves, or until a further step uses it up, which is assumed to take a second. Only the time that a site spends unreacted is counted, so a rate can exceed that step's. An H atom that splits off an arriving molecule on a metal is assumed not to return. The rate includes the wait for a molecule, so it can't exceed the collisions, and methods that all reach that limit may still differ on the barrier. Tunnelling, other conformers and a weakly bound molecule's free gliding are left out, so the spread isn't the whole error. These are single steps on an ideal face, and not rates of growth.", "celsius": [150, 250, 350], "pressures_Pa": {"precursor": 10, "co-reactant": 100}}, "surfaces": {"TaN(100)": {"is": "bare cubic TaN(100), distorted", "note": "Real cubic TaN has vacancies. This perfect, thin slab distorts, which lifts one top N in four and lowers the energy by about 0.17 eV for each top Ta. That pattern is this cell's, not a measured one, and an adsorbate can change it.", "work_function_eV": {"r²SCAN+rVV10": 3.34}}, "Si₃N₄": {"is": "amorphous Si₃N₄ with 4.3 NH₂ and 4.3 NH per nm²", "note": "This is one patch of 1.2 nm² of one glass, whose sites differ from each other and from other patches'. Its top has tetrahedra that share an edge, which may be unusually reactive.", "slab's_band_edges_from_the_vacuum_eV": {"r²SCAN+rVV10": {"highest_filled": -4.53, "lowest_empty": -0.76}, "HSE06-D3(BJ)": {"highest_filled": -5.15, "lowest_empty": -0.75}}}}, "precursor_on_the_clean_surfaces": {"TaN(100)": {"cell": "1.54 nm², 96 atoms before the gas, 3×3 k-points and 540 eV", "doubts": ["Some of these results are doubtful; see the notes after them."], "whole_molecule": {"held_by": "5 bonds between its O and the face's Ta, 2 bonds between its C and the face's Ta and 1 bond between its Ru and the face's N", "shortest_distances_Å": {"its O to the face's Ta": 1.9, "its C to the face's Ta": 2.3, "its Ru to the face's N": 2.13}, "its_most_stretched_bond": "Ru–O, by 148%", "bader_charge_of_the_bound_molecule_e": -2.74, "binding_energy_eV": {"r²SCAN+rVV10": -7.07, "rev-vdW-DF2": -6.11, "optB88-vdW": -6.52, "spread": "0.96 eV (14%)"}, "vibrations": "calculated", "desorption": {"log10_rate_constant_per_second": {"r²SCAN+rVV10": [-59.2, -43.0, -32.1], "rev-vdW-DF2": [-47.7, -33.8, -24.3], "optB88-vdW": [-52.6, -37.7, -27.7], "spread": [11.5, 9.2, 7.8]}}}, "fastest_reaction_by_r²SCAN+rVV10_at_250_C": {"equation": "Ru(acac)₃ → Ru(acac)₂* + acac*", "doubts": ["Some of these results are doubtful; see the notes after them."], "sort": "scission of its Ru–acac bond", "lengths_at_its_top_Å": {"Ru–O, parting": 5.06}, "bader_charge_of_the_gas's_atoms_at_its_end_e": -3.47, "barrier_eV": {"r²SCAN+rVV10": 0.75, "rev-vdW-DF2": 0.61, "optB88-vdW": 0.67, "spread": "0.14 eV (19%)"}, "top_eV": {"r²SCAN+rVV10": -6.32, "rev-vdW-DF2": -5.51, "optB88-vdW": -5.85, "spread": "0.81 eV (13%)"}, "reaction_energy_eV": {"r²SCAN+rVV10": -8.73, "rev-vdW-DF2": -7.47, "optB88-vdW": -8.31, "spread": "1.26 eV (14%)"}, "vibrations": "calculated and estimated", "notes_on_the_results": {"doubts": ["A constrained structure stands in for its transition state, so its rate is rough.", "Its reaction energy is that of a lower form of the product, to which no way was calculated."]}}, "log10_rate_of_the_fastest_reaction_per_site_per_second": {"r²SCAN+rVV10": [3.9, 4.1, 4.0], "rev-vdW-DF2": [4.1, 4.1, 4.0], "optB88-vdW": [4.1, 4.1, 4.0], "spread": [0.2, 0.0, 0.0]}, "other_reactions": [{"equation": "Ru(acac)₃ → C₁₅H₂₀O₆Ru* + H*, by C–H scission, on the face's metal atoms", "doubts": ["Some of these results are doubtful; see the notes after them."], "r²SCAN+rVV10": {"top_eV": -6.19, "reaction_energy_eV": -6.52}, "notes_on_the_results": {"doubts": ["On its path the molecule comes near its periodic image, so the values include that contact."]}}], "notes_on_the_results": {"doubts": ["The bound molecule comes within 2.0 Å of its periodic image, so its energy includes that contact.", "The bound molecule has a bond far longer than in the gas (Ru–O, by 148%), so it's only loosely called whole. Its binding, and the barriers that count from it, are those of a molecule that has already opened or partly come apart."]}}, "Si₃N₄": {"cell": "2.33 nm², 210 atoms before the gas, 1×1 k-points and 540 eV", "doubts": ["Some of these results are doubtful; see the notes after them."], "whole_molecule": {"held_by": "1 hydrogen bond between its O and the face's H", "shortest_distances_Å": {"its O to the face's H": 2.14}, "bader_charge_of_the_bound_molecule_e": -0.03, "binding_energy_eV": {"r²SCAN+rVV10": -1.18, "rev-vdW-DF2": -0.99, "optB88-vdW": -1.36, "HSE06-D3(BJ)": -1.31, "spread": "0.37 eV (31%)"}, "vibrations": "calculated", "desorption": {"log10_rate_constant_per_second": {"r²SCAN+rVV10": [7.5, 10.0, 11.6], "rev-vdW-DF2": [9.8, 11.8, "at once"], "optB88-vdW": [5.4, 8.3, 10.2], "HSE06-D3(BJ)": [5.9, 8.7, 10.5], "spread": [4.4, 3.5, null]}}}, "fastest_reaction_by_r²SCAN+rVV10_at_250_C": {"equation": "N–H* + Ru(acac)₃ → N–Ru(acac)₂* + Hacac", "sort": "exchange of its acac with the face's N–H", "lengths_at_its_top_Å": {"N–H, parting": 1.03, "H–O, forming": 1.74, "Ru–N, forming": 2.65}, "barrier_eV": {"r²SCAN+rVV10": 1.64, "rev-vdW-DF2": 1.6, "optB88-vdW": 1.5, "HSE06-D3(BJ)": 1.66, "spread": "0.16 eV (10%)"}, "top_eV": {"r²SCAN+rVV10": 0.45, "rev-vdW-DF2": 0.61, "optB88-vdW": 0.15, "HSE06-D3(BJ)": 0.35, "spread": "0.46 eV (102%)"}, "reaction_energy_with_the_by_product_in_the_gas_eV": {"r²SCAN+rVV10": 0.85, "rev-vdW-DF2": 0.79, "optB88-vdW": 0.59, "HSE06-D3(BJ)": 0.57, "spread": "0.28 eV (33%)"}, "the_same_with_the_product_settled_to_a_lower_form_which_the_rates_do_not_use_eV": {"r²SCAN+rVV10": 0.0, "rev-vdW-DF2": -0.03, "optB88-vdW": -0.18, "HSE06-D3(BJ)": -0.25, "spread": "0.25 eV"}, "desorption_barrier_of_the_by_product_eV": {"r²SCAN+rVV10": 1.43, "rev-vdW-DF2": 1.29, "optB88-vdW": 1.54, "HSE06-D3(BJ)": 1.27, "spread": "0.27 eV (19%)"}, "vibrations": "calculated"}, "log10_rate_of_the_fastest_reaction_per_site_per_second": {"r²SCAN+rVV10": [-10.1, -8.9, -8.1], "rev-vdW-DF2": [-11.9, -10.3, -9.3], "optB88-vdW": [-6.4, -5.9, -5.6], "HSE06-D3(BJ)": [-8.8, -7.8, -7.2], "spread": [5.5, 4.4, 3.7]}, "notes_on_the_results": {"doubts": ["D3's coefficients for Ru switch near these structures, by a step of about 0.13 eV for each such atom, so HSE06-D3(BJ)'s values are less sure."]}}}, "co_reactant_on_the_clean_surface": {"TaN(100)": {"cell": "1.54 nm², 96 atoms before the gas, 3×3 k-points and 510 eV", "doubts": ["Some of these results are doubtful; see the notes after them."], "whole_molecule": {"held_by": "no bond or hydrogen bond, going by distances", "shortest_distances_Å": {"its H to the face's Ta": 2.24}, "bader_charge_of_the_bound_molecule_e": 0.0, "binding_energy_eV": {"r²SCAN+rVV10": -0.19, "rev-vdW-DF2": -0.08, "optB88-vdW": -0.08, "spread": "0.11 eV (58%)"}, "vibrations": "calculated", "desorption": {"log10_rate_constant_per_second": {"r²SCAN+rVV10": ["at once", "at once", "at once"], "rev-vdW-DF2": ["at once", "at once", "at once"], "optB88-vdW": ["at once", "at once", "at once"]}}}, "fastest_reaction_by_r²SCAN+rVV10_at_250_C": {"equation": "H₂ → H* + H*, on the face's metal atoms", "doubts": ["Some of these results are doubtful; see the notes after them."], "sort": "scission of its H–H bond on the face's metal atoms", "lengths_at_its_top_Å": {"H–H, parting": 1.07}, "bader_charge_of_the_gas's_atoms_at_its_end_e": -0.92, "barrier_eV": {"r²SCAN+rVV10": 0.33, "rev-vdW-DF2": 0.38, "optB88-vdW": 0.4, "spread": "0.07 eV (21%)"}, "top_eV": {"r²SCAN+rVV10": 0.13, "rev-vdW-DF2": 0.3, "optB88-vdW": 0.32, "spread": "0.19 eV (146%)"}, "reaction_energy_eV": {"r²SCAN+rVV10": -1.17, "rev-vdW-DF2": -0.83, "optB88-vdW": -0.94, "spread": "0.34 eV (29%)"}, "vibrations": "calculated", "log10_prefactor_per_second_at_250_C": 12.2, "notes_on_the_results": {"doubts": ["By r²SCAN+rVV10 at 250 °C its H could return within a second, so its rate holds only if that H is carried off."]}}, "log10_rate_of_the_fastest_reaction_per_site_per_second": {"r²SCAN+rVV10": [2.4, 2.7, 2.9], "rev-vdW-DF2": [0.4, 1.1, 1.5], "optB88-vdW": [0.2, 0.9, 1.4], "spread": [2.2, 1.8, 1.5]}, "other_reactions": [{"equation": "H₂ → H* + H*, with one H going to the face's N", "r²SCAN+rVV10": {"top_eV": 0.4, "reaction_energy_eV": -0.54}, "notes_on_the_results": {"doubts": ["At 250 °C its product mostly falls back."]}}], "notes_on_the_results": {"doubts": ["The single point of the bound molecule has a force of 0.13 eV/Å, where the run that made its structure had 0.02. That run had no spin, and the single point has moments."]}}}, "co_reactant_on_what_the_precursor_leaves_at_250_C": {"Si₃N₄": {"the_fragment": "It's the product of N–H* + Ru(acac)₃ → N–Ru(acac)₂* + Hacac. The fragment is taken as given. By r²SCAN+rVV10 at 250 °C and 10 Pa it forms at 10^-8.9 s⁻¹ for each site. An atom that is called the face's may be the fragment's.", "cell": "2.33 nm², 238 atoms before the gas, 1×1 k-points and 540 eV", "doubts": ["Some of these results are doubtful; see the notes after them."], "whole_molecule": {"held_by": "no bond or hydrogen bond, going by distances", "shortest_distances_Å": {"its H to the face's C": 2.79}, "bader_charge_of_the_bound_molecule_e": 0.0, "binding_energy_eV": {"r²SCAN+rVV10": -0.1, "rev-vdW-DF2": -0.08, "optB88-vdW": -0.11, "HSE06-D3(BJ)": -0.1, "spread": "0.03 eV (30%)"}, "vibrations": "calculated", "desorption": {"log10_prefactor_per_second_at_250_C": 12.8, "log10_rate_constant_per_second": {"r²SCAN+rVV10": [12.7, 12.8, 12.8], "rev-vdW-DF2": [12.9, 12.9, 12.8], "optB88-vdW": [12.5, 12.6, 12.6], "HSE06-D3(BJ)": [12.6, 12.7, 12.7], "spread": [0.4, 0.3, 0.2]}}}, "fastest_reaction_by_r²SCAN+rVV10_at_250_C": {"equation": "Ru(acac)₂* + H₂ → RuH(acac)* + Hacac", "doubts": ["Its top is the highest structure on the lowest way through all that DFT's search calculated, and may be no true saddle.", "Some of these results are doubtful; see the notes after them."], "sort": "transfer of its hydrogen to the fragment's acac", "lengths_at_its_top_Å": {"H–H, parting": 1.02, "H–O, forming": 1.21, "Ru–H, forming": 1.73}, "barrier_eV": {"r²SCAN+rVV10": 1.21, "rev-vdW-DF2": 1.22, "optB88-vdW": 1.26, "HSE06-D3(BJ)": 1.19, "spread": "0.07 eV (6%)"}, "top_eV": {"r²SCAN+rVV10": 1.11, "rev-vdW-DF2": 1.13, "optB88-vdW": 1.15, "HSE06-D3(BJ)": 1.08, "spread": "0.07 eV (6%)"}, "reaction_energy_with_the_by_product_in_the_gas_eV": {"r²SCAN+rVV10": 1.41, "rev-vdW-DF2": 1.31, "optB88-vdW": 1.58, "HSE06-D3(BJ)": 1.04, "spread": "0.54 eV (38%)"}, "vibrations": "calculated", "log10_prefactor_per_second_at_250_C": 10.1, "notes_on_the_results": {"doubts": ["An approximate top stands in for its transition state, so its rate is rough."]}}, "log10_rate_of_the_fastest_reaction_per_site_per_second": {"r²SCAN+rVV10": [-10.3, -7.7, -6.0], "rev-vdW-DF2": [-10.6, -7.9, -6.1], "optB88-vdW": [-10.9, -8.1, -6.3], "HSE06-D3(BJ)": [-10.0, -7.4, -5.7], "spread": [0.9, 0.7, 0.6]}, "notes_on_the_results": {"doubts": ["D3's coefficients for Ru switch near these structures, by a step of about 0.12 eV for each such atom, so HSE06-D3(BJ)'s values are less sure."]}}}, "comparison": {"about": "These are calculated steps on ideal slabs, and no forecast of whether or where a film grows, even where the methods agree. A rule that we built on such steps called 22 of 50 published cases of selective deposition rightly (44%), where always saying “no selectivity” gets 25. What follows comes from the same states as the rates above. The precursor's uptake is how often an empty site gains it for at least a second. Where the bound molecule stays that long, every collision is assumed to count, less any that a calculated saddle before that state turns back. Otherwise it's the collisions times the chance of its likeliest reaction that leaves its central atom there. It has a range where a product can fall back or carry that atom off, or where the whole molecule, if it ignored its neighbours, would fill most sites but leaves within a second, as the further step that uses that state up takes a second or no time. Where r²SCAN+rVV10 has a by-product leave within that second, its calculated exit is the further step, and gives no range.", "log10_of_the_precursor's_uptake_on_TaN(100)_over_that_on_Si₃N₄": {"r²SCAN+rVV10": [14.2, 13.0, 12.1], "rev-vdW-DF2": [16.0, 14.4, 13.3], "optB88-vdW": [10.5, 10.0, 9.6], "spread": [5.5, 4.4, 3.7]}, "at_250_C": "By r²SCAN+rVV10, on TaN(100) the precursor binds by 7.1 eV and stays, and is assumed to be taken up at every collision, which is an upper limit, as any barrier on its way in is left out. On TaN(100) its bound state already has a bond far longer than in the gas, and so is partly reacted. On Si₃N₄ the precursor is taken up by reacting (N–H* + Ru(acac)₃ → N–Ru(acac)₂* + Hacac), at about 10^-9 s⁻¹. Its calculated uptake is at least tenfold faster on TaN(100) by all 3 methods."}, "run_times": {"about": "Measured hours of all the calculations that this pair draws on, most of which other records share. A card is a GPU.", "programs": ["dft", "dft", "PET-MAD-S 1.6.0", "dft-python", "simple-dftd3 1.7"], "r²SCAN+rVV10": {"core_hours": 6763.66}, "rev-vdW-DF2": {"core_hours": 139.58}, "optB88-vdW": {"core_hours": 175.42}, "HSE06-D3(BJ)": {"core_hours": 173.87, "card_hours": 0.01}, "ωB97M-V": {"core_hours": 55.15}, "searches, and other runs": {"core_hours": 612.25, "card_hours": 0.15}}}